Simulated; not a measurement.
{"formula": "Na4AgF5", "space_group": "Immm", "property": "point defect", "of": {"defect": "Cd on Ag's site"}, "method": {"name": "HSE06 supercell at one k-point, with the atoms held where r²SCAN left them after a search in PBEsol, and corrected for its size", "program": "VASP 6.6.1, with our DFT code for the band gap and the permittivities, and pydefect 0.10.1 for the correction"}, "notes": ["Charges from +1 to −1 were calculated, in a supercell of 60 atoms whose images lie 9.8 Å apart. There, at one mean-value k-point, away from Γ, VASP relaxed eleven defect structures with PBEsol, and then, with r²SCAN, the best at each charge that the defect held. A relaxation stops, often at its first step in the second functional, once it is predicted to gain under 4 meV more in the first or 8 meV in the second, and that gain is counted. One that runs out of steps may have up to 50 meV left. The size correction (after Kumagai and Oba) uses a static permittivity of 5.4 to 6.7 by axis.", "Only the nearest neighbours are listed, so longer bonds may be left out.", "The remaining notes are on the crystal's structure and ground state.", "r²SCAN puts Cu's and Ag's filled d levels too high, so such a compound's gap is typically 1 to 2 eV too narrow, and can close."], "caution": "Some of these results are doubtful; see the notes after them.", "structure": {"cell": {"a": 3.266, "b": 4.675, "c": 16.746}, "sites": [["Na", "4i", 0, 0, 0.2043], ["Na", "4i", 0, 0, 0.3977], ["Ag", "2a", 0, 0, 0], ["F", "2d", 0.5, 0, 0.5], ["F", "4j", 0.5, 0, 0.1116], ["F", "4j", 0.5, 0, 0.3012]], "relaxed_in": "r²SCAN", "starting_structure": "a calculated one, made by putting other elements into a structure from the Materials Project or the Crystallography Open Database and relaxing it with the learned potential PET-OMat"}, "values": {"host_band_gap_eV": 3.68, "stable_charges": null, "transition_levels": [{"charges": "+1/-1", "above_valence_band_eV": null, "below_conduction_band_eV": null}]}, "ground_state": {"method": "r²SCAN", "program": "our DFT code", "energy_above_hull_meV_per_atom": 15, "magnetic_order": "none"}, "notes_on_the_results": {"notes": ["VASP then ran HSE06 on three of the defect's structures and on the perfect cell, with the atoms held. Those are the states that were stable in r²SCAN or might become so, and the hybrid hasn't tested any other charge. The valence-band top is the perfect cell's highest level, moved by r²SCAN's step from its k-point to the true top, and the gap of 3.7 eV is HSE06's by our DFT code.", "As the Fermi level rises through the gap, the defect's charge seems to go from +1 to −1. (+1/−1) isn't settled: at a charge of 0, the study in r²SCAN, with self-interaction taken out, traps its electron, and the hybrid binds it less than that study does, and by under 0.6 eV if at all, on a structure from that study. Whatever that state's energy, the charges +1 and −1 cross 3.28 eV above the valence-band top and 0.40 eV below the conduction-band bottom, so the donor level is at least that deep. The charge of −1 may not be stable at all, since the state at a charge of 0 may lie lower.", "Counting from the valence-band top, the study from r²SCAN's energies, in the same gap, has (+1/0) at 2.43 eV. That study's energy at a charge of 0 isn't plain r²SCAN's, whose self-interaction tends to spread a carrier. The trapped electron's energy is taken from its orbital, as calculated in the same structure without that carrier. Not all of that study's levels are settled.", "At a charge of +1, it has 6 F at 2.21 to 2.30 Å, where Ag had 6 F at 2.34 to 2.48 Å. At a charge of −1, it has 6 F at 2.51 to 2.68 Å and 2 Ag at 2.94 Å, where Ag had 6 F at 2.34 to 2.48 Å.", "With self-interaction taken out, the study in r²SCAN traps an electron 1.25 eV from the conduction-band bottom, at a charge of 0. Methods can differ by half an eV or more on such a carrier, even on one structure.", "These further numbers aren't settled. A state at a charge of 0 isn't counted, since a carrier is bound less than in r²SCAN with its self-interaction taken out. If it is counted, then by HSE06's own states, at +1, 0 and −1, the metastable (+1/0) lies 0.37 eV below the conduction-band bottom.", "No starting structure put a second electron into the first one's distortion, so a state with two may lie lower than any here, which would deepen its level or add one.", "HSE06 often makes so wide a gap too narrow, by a few tenths of an eV or, in the widest, by over 2 eV, so levels may lie further from one edge or both than is given, and one just inside the true gap may be missed."], "on_the_method": {"known_error": "Twenty donors' levels were 0.13 eV from measured ones on average, but the eight deeper than 0.1 eV were 0.3 off and the worst 1.2."}}, "run_times": {"this_property": ["Our DFT code, r²SCAN single point (10 atoms, 80 k-points): 6 s on 4 vCPUs (Intel Xeon).", "Our DFT code, HSE06 single point with band energies (10 atoms, 100 k-points, bands at 1 k-point): 17 s on 16 vCPUs (AMD EPYC).", "Our DFT code, r²SCAN single point with band energies (10 atoms, 200 k-points, bands at 4 k-points): 12 s on 4 vCPUs (Intel Xeon).", "Our DFT code, r²SCAN DFPT Γ-point phonons, permittivity and Born charges with their ground state (10 atoms, 80 k-points, further k-points of its own for the field's response): 33 s on 16 vCPUs (Intel Xeon).", "pydefect, finite-size charge corrections, 18 runs: 2 to 3 s each on 4 vCPUs, summing to 41 s.", "Its runs, timed or not, include those on the perfect crystal, and the semilocal search for the defect's structures."]}}